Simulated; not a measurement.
{"formula": "Na2Ba6Nb2O9(PO4)2", "space_group": "P-3m1", "property": "electronic permittivity and Born charges", "method": {"name": "HSE06 perturbation theory, with the ions held, on the structure from r²SCAN", "program": "dft", "known_error": "In our tests of HSE06 on 19 crystals without moments, the electronic permittivity was typically 2% from the measured one, and at worst 35% too low."}, "notes": ["The indices and the reflectance, at normal incidence, hold well below the gap and above the vibrations, and the polarisability is by Clausius and Mossotti's relation. A single permittivity is a mean over directions, and the single index and the reflectance follow from the mean electronic permittivity. The principal indices are listed lowest first, and the birefringence is their spread.", "Tensors have x along a and y in the plane of a and b, and a Born tensor is that of the atom at its site's listed position, with a row for each direction of the field. An element's sites are numbered in the structure's order.", "The structure's stability wasn't tested in HSE06.", "The remaining notes are on the crystal's structure and ground state.", "In a wide-gap oxide of Ti, V, Nb, Ta, Mo or W, the gap in r²SCAN is typically 0 to 15% below the measured edge of absorption, by our tests."], "caution": "Some of these results are doubtful; see the notes after them.", "values": {"electronic_permittivity": 3.4, "refractive_index": 1.85, "principal_refractive_indices": [1.833, 1.851, 1.851], "birefringence": 0.018, "reflectance_below_the_gap": 0.088, "electronic_polarisability_Å3_per_formula_unit": 45.4, "electronic_permittivity_tensor": [[3.43, 0, 0], [0, 3.43, 0], [0, 0, 3.36]], "born_charges_e": [{"site": "Na", "mean": 1.26, "tensor": [[1.24, 0, 0], [0, 1.24, 0], [0, 0, 1.29]]}, {"site": "Ba1", "mean": 2.6, "tensor": [[3.06, 0, 0], [0, 3.06, 0], [0, 0, 1.68]]}, {"site": "Ba2", "mean": 2.85, "tensor": [[2.76, 0, 0], [0, 2.76, 0], [0, 0, 3.01]]}, {"site": "Ba3", "mean": 2.64, "tensor": [[2.78, 0, 0], [0, 2.78, 0], [0, 0, 2.34]]}, {"site": "Ba4", "mean": 2.79, "tensor": [[2.34, 0, 0], [0, 2.34, 0], [0, 0, 3.71]]}, {"site": "Nb", "mean": 5.81, "tensor": [[6.29, 0, 0], [0, 6.29, 0], [0, 0, 4.86]]}, {"site": "P", "mean": 3.36, "tensor": [[3.11, 0, 0], [0, 3.11, 0], [0, 0, 3.85]]}, {"site": "O1", "mean": -1.91, "tensor": [[-1.26, 0, 0], [0, -1.26, 0], [0, 0, -3.2]]}, {"site": "O2", "mean": -2.7, "tensor": [[-1.84, 0, 0], [0, -3.99, -1.47], [0, -1.03, -2.28]]}, {"site": "O3", "mean": -2.3, "tensor": [[-2.65, 0.42, -0.52], [0.42, -2.16, 0.3], [-0.42, 0.24, -2.09]]}, {"site": "O4", "mean": -1.9, "tensor": [[-2.12, 0.32, -0.13], [0.32, -1.76, 0.07], [-0.22, 0.13, -1.83]]}]}, "structure": {"cell": {"a": 5.821, "c": 14.571}, "sites": [["Na", "2c", 0, 0, 0.2537], ["Ba", "1a", 0, 0, 0], ["Ba", "1b", 0, 0, 0.5], ["Ba", "2d", "1/3", "2/3", 0.157], ["Ba", "2d", "1/3", "2/3", 0.681], ["Nb", "2d", "1/3", "2/3", 0.9122], ["P", "2d", "1/3", "2/3", 0.3951], ["O", "2d", "1/3", "2/3", 0.4999], ["O", "3e", 0.5, 0, 0], ["O", "6i", 0.1767, 0.8233, 0.8395], ["O", "6i", 0.1891, 0.8109, 0.3568]], "relaxed_in": "r²SCAN", "starting_structure": "a measured one from the Crystallography Open Database"}, "ground_state": {"method": "r²SCAN", "program": "dft", "energy_above_hull_meV_per_atom": 0, "magnetic_order": "none"}, "notes_on_the_results": {"notes": ["Those differ slightly, which adds to the error of any difference between the runs, and can by itself fail a check.", "The field's k-mesh was a little too coarse. So HSE06's response is corrected by two thirds of the change that r²SCAN shows from that mesh to a converged one, since HSE06's electronic permittivity changed by about that share in our tests. Uncorrected, the mean electronic permittivity is 3.39."]}, "run_times": {"this_property": ["HSE06 single point (29 atoms, 9 k-points): 14 s on 16 vCPUs (AMD EPYC).", "HSE06 DFPT permittivity and Born charges with their ground state (29 atoms, 9 k-points): 7.5 min on 16 vCPUs (AMD EPYC).", "r²SCAN DFPT permittivity and Born charges with their ground state (29 atoms, 9 k-points): 47 s on 16 vCPUs (AMD EPYC).", "r²SCAN DFPT permittivity and Born charges with their ground state (29 atoms, 36 k-points, further k-points of its own for the field's response): 27 s on 16 vCPUs (AMD EPYC).", "Together these used 2.4 vCPU-hours."]}}